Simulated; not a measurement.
{"formula": "PrPd2Ge", "space_group": "Pnma", "property": "optical response and colour of a metal", "method": {"name": "r²SCAN", "program": "our DFT code", "known_error": "In our tests on 21 metals, its reflectance near 633 nm missed the measured one by 4 percentage points in the median, but by 19 to 28 in copper, TiN and AuAl₂, and in an earlier test by 38 in VN."}, "notes": ["The spectrum is that of independent particles, without local fields or spin–orbit coupling. The free electrons' damping isn't calculated, but taken as 0.1 eV. The transitions between bands are smeared by 0.1 eV, and their lifetimes, which would smooth peaks and dips, are left out.", "A reflectance is a flat surface's at normal incidence, and the colour is that of its mirror reflection in daylight. They and ε are means over polarisations. The film is free-standing and has that mean ε, and the sunlight is AM1.5G. The sphere is far smaller than the wavelength, and a value for a range is a mean over photon energy.", "The 4f electrons of Pr are held in the core, so every transition from or to them is missing.", "The lowest plasmon is taken as the first energy at which ε₁ rises through zero with an ε₂ under 2, or under 5 if that zero is sharp. The strongest peak of energy loss can lie far higher. Over 8 eV ε₁ often grazes zero, so the plasmon can be many eV wide, and another zero could have counted. Its energy hasn't been tested against measurement.", "The remaining notes are on the crystal's structure and ground state.", "Pr is calculated as trivalent, with its 4f electrons held in the core, so their moment and levels are left out. Its PAW file is pslibrary's, regenerated with an added f projector that was set by agreement with VASP."], "values": {"unscreened_plasma_energy_of_free_electrons_eV": 2.31, "least_unscreened_plasma_energy_over_polarisations_eV": 1.74, "polarisation_of_plasmon_and_onset": "along a", "lowest_plasmon_eV": 13.35, "interband_onset_eV": null, "reflectance_percent": {"450 nm": 46, "550 nm": 55, "633 nm": 56, "650 nm": 56}, "permittivity_at_633_nm": {"ε1": -0.21, "ε2": 23}, "interband_ε2": {"0.5 eV": 46, "0.75 eV": 35, "1 eV": 32, "1.25 eV": 27, "1.5 eV": 26, "2 eV": 22, "3 eV": 13, "5 eV": 7.4}, "plasmonic_quality_−ε1/ε2_at_633_nm": 0.01, "colour_CIELAB": {"L*": 78, "a*": -1, "b*": 8, "C*": 8}, "sunlight_absorbed_by_an_opaque_piece_percent": 46, "daylight_through_a_10_nm_film_percent": 25, "width_of_hyperbolic_range_eV": 0.0, "absorption_of_a_small_sphere_in_water_um2_per_um3": {"400 to 700 nm": 16, "700 to 1350 nm": 4.5}, "mean_interband_ε2_from_800_to_2500_nm": 31}, "structure": {"cell": {"a": 7.683, "b": 7.02, "c": 5.77}, "sites": [["Pr", "4c", 0.033, 0.25, 0.15], ["Pd", "8d", 0.1761, 0.0526, 0.5891], ["Ge", "4c", 0.3763, 0.25, 0.8482]], "relaxed_in": "r²SCAN", "starting_structure": "a calculated one from the Materials Project"}, "ground_state": {"method": "r²SCAN", "program": "our DFT code", "energy_above_hull_meV_per_atom": 0, "magnetic_order_without_4f_moments": "none"}, "notes_on_the_results": {"notes": ["The free electrons' plasma energy is 2.31 eV (2.6 along a, 2.5 along b and 1.7 along c). The plasmon is given for light polarised along a, where the crystal conducts best. That polarisation's ε₁ first rises through zero at 0.37 eV, but with an ε₂ of 53 that is too damped to count as a plasmon. The lowest zero that is sharp, or has little loss, is the plasmon at 13.35 eV.", "For light polarised along a, the ε₂ of the transitions between bands is already over 1 at 0.3 eV, the lowest energy that is looked at, so no onset is given. A clear window, in which it stays under 1 just above the plasmon, is looked for only where the plasmon lies under 5 eV.", "At 633 nm, by axis, ε is −4.8 + 27i along a, 1.4 + 21i along b and 2.8 + 21i along c. Depending on the polarisation, it reflects 62% along a, 54% along b and 52% along c, a contrast of 9 points by the unrounded values.", "The absorption of a small sphere of it in water has no strong, clear peak between 0.5 and 5 eV, but rises to 64 μm² per μm³ by 5 eV. The sphere's plasmon needs ε₁ near −3.5 and a small ε₂.", "From 2.64 eV to 4.27 eV, ε₁ is negative for one polarisation and positive for another, and that is the widest of several such stretches. But to count as hyperbolic it has to be larger in size than ε₂ in both, and no such range is 0.05 eV wide. Within that stretch it comes nearest at 3.13 eV, where ε is −0.21 + 12i along a, −2.3 + 13i along b and 2.2 + 12i along c."]}, "run_times": {"this_property": ["Our DFT code, r²SCAN single point with independent-particle optics (16 atoms, 200 k-points, 100-point k-mesh for the optics, 274 bands, k·p interpolation between the k-points): 3.7 min on 4 vCPUs (AMD EPYC)."]}}